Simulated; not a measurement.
{"formula": "GaAlF6", "space_group": "R-3", "property": "point defect", "of": {"defect": "S on F's site"}, "method": {"name": "r²SCAN supercell at one k-point, searched from several starting structures in PBEsol, relaxed in VASP, given its energies by single points in our DFT code, corrected for its size, and set against HSE06's band edges", "program": "VASP 6.6.1 for the supercells' structures, with our DFT code for their energies, our DFT code for the band edges and the permittivity, and pydefect 0.10.1 for the correction", "known_error": "Twenty-four acceptors' levels were 0.26 eV from measured ones on average, and mostly too deep; formation energies were 0.5 eV off for Schottky and Frenkel pairs, nearly all in halides, and a like calculation of neutral oxygen vacancies was 0.8 eV off. All those tests but the oxygen vacancies' had VASP's energies for the supercells, and not our DFT code's. The cells weren't relaxed again in our DFT code, which would usually change the energies only slightly. A capture's relaxation and emission peak are more sensitive to that."}, "notes": ["Charges from +3 to −1 were calculated, in a supercell of 64 atoms whose images lie 9.8 Å apart. There, at one mean-value k-point, away from Γ, VASP relaxed 16 defect structures with PBEsol, and then, with r²SCAN, the best at each charge that the defect held. A relaxation stops, often at its first step in the second functional, once it is predicted to gain under 4 meV more in the first or 8 meV in the second, and that gain is counted. One that runs out of steps may have up to 50 meV left. The size correction (after Kumagai and Oba) uses a static permittivity of 5.2 to 5.7 by axis.", "The remaining notes are on the crystal's structure and ground state.", "The gap of a halide in r²SCAN is typically 25 to 35% too narrow, by our tests."], "values": {"host_band_gap_eV": 8.92, "stable_charges": [3, 1, 0, -1], "further_charges_may_be_stable": true, "transition_levels": [{"charges": "+3/+1", "above_valence_band_eV": 2.9, "below_conduction_band_eV": 6.02}, {"charges": "+1/0", "above_valence_band_eV": 3.83, "below_conduction_band_eV": 5.09}, {"charges": "0/-1", "above_valence_band_eV": 6.01, "below_conduction_band_eV": 2.92}], "formation_energy_with_fermi_level_at_valence_band_top_eV": {"+3": null, "+2": -3.18, "+1": null, "0": 3.09, "-1": 9.1}, "formation_energy_with_fermi_level_in_mid_gap_eV": 3.09, "growth_for_these_energies": {"favours_the_defect": "most", "chemical_potentials_from_elements_at_0_K_eV": {"S": 0.0, "F": -3.19}, "in_equilibrium_with": ["elemental S", "solid GaF₃ from the Materials Project", "solid Ga₂S₃ from the Materials Project"]}, "unpaired_electrons": {"+3": null, "+1": null, "0": 1, "-1": 0}, "capture_of_a_carrier": {"charge_before": -1, "captures": "hole", "zero_phonon_line_eV": 6.01, "relaxation_energy_eV": 1.46, "mean_phonon_energy_meV": 58, "huang_rhys_factor": 25.1, "classical_barrier_to_nonradiative_capture_eV": 3.52, "emission_peak_if_radiative_eV": 4.54, "emission_width_at_300_K_eV": 0.76}}, "structure": {"cell": {"a": 4.903, "c": 12.792}, "sites": [["Ga", "3a", 0, 0, 0], ["Al", "3b", 0, 0, 0.5], ["F", "18f", 0.0082, 0.3986, 0.2481]], "relaxed_in": "r²SCAN", "starting_structure": "a calculated one from the Alexandria database"}, "ground_state": {"method": "r²SCAN", "program": "our DFT code", "energy_above_hull_meV_per_atom": 4, "magnetic_order": "none"}, "notes_on_the_results": {"notes": ["Aligned by the mean electrostatic potential, HSE06's valence-band top lies 1.15 eV below r²SCAN's, and its conduction-band bottom 0.36 eV above r²SCAN's, whose gap is 7.41 eV with the supercell's settings. Unless it is said below, a deep level stays put while those edges move, so its depth changes by that edge's shift.", "The formation energies and levels are from single points in our DFT code with r²SCAN, at the same k-point, on the structures that VASP relaxed: the perfect cell's and the defect's at charges of +3, +2, +1, 0 and −1. The elements' energies are our DFT code's too, as the chemical potentials are. The structures, the spins, the orbitals that decide which states count and the relaxation that follows a capture are VASP's. So are r²SCAN's own gap and band edges above, and the energy by which the perfect crystal traps a carrier, which therefore compares only roughly with the energies here.", "The level (+3/+1) takes more than one electron at once (negative U), and there the charge +2 lies 0.46 eV higher.", "At a charge of −1, it has 1 Ga at 2.11 Å and 1 Al at 2.18 Å, where F had 1 Al at 1.81 Å and 1 Ga at 1.89 Å, and lies 0.7 Å off the site. At a charge of 0, with one unpaired electron and 81% of the atoms' spin on one S, it has 1 Ga at 2.20 Å, 1 Al at 2.27 Å and 2 F at 2.67 Å, where F had 1 Al at 1.81 Å and 1 Ga at 1.89 Å, and lies 0.6 Å off the site. At a charge of +1, it has 1 F at 1.77 Å, where F had 1 Al at 1.81 Å and 1 Ga at 1.89 Å (of which 1 Ga is now 2.31 Å away and 1 Al is now 2.41 Å away), and lies 0.8 Å off the site. At a charge of +3, it has 2 F at 1.58 Å, where F had 1 Al at 1.81 Å and 1 Ga at 1.89 Å (of which 1 Ga is now 2.70 Å away and 1 Al is now 2.60 Å away), and lies 0.9 Å off the site, and one Al atom has moved 1.6 Å away from the defect's site.", "These energies put the crystal 4 meV per atom above its competing phases of other formulas, which is within the functional's error, so it is taken as level with them, which narrows the chemical potentials' range or fixes them.", "At a charge of −1 the defect can capture a hole from the valence-band top, which frees 6.01 eV. The atoms then move, by 2.3 amu^½ Å in mass-weighted distance, and give 1.46 eV to phonons, so the emission peaks at 4.54 eV. Of that relaxation, 0.64 eV is the correction for the cell's size, mostly for the ions' polarisation beyond it. The motion and its forces are only those within the cell. By the forces that set off that motion, the phonons' mean energy is 58 meV, and so the Huang–Rhys factor is 25. That makes the band 0.69 eV wide at half its height in the cold, and 0.76 eV at 300 K. The two states' parabolas cross 3.5 eV up, which is the classical barrier to capture without light. Any error in HSE06's gap passes into these energies. Stiff modes rule the phonons' mean energy, so the Huang–Rhys factor is a lower bound. The hole is taken from its band's edge, though by this method it first traps itself in this crystal, by 1.74 eV, which would lower the zero-phonon line by as much. In our tests in GaN, this method's emission peaks were 0.15 to 0.9 eV too low.", "F₂ is taken as no richer than at 1000 K and 1 bar, and all else is at 0 K. With the Fermi level near enough to the valence-band top its energy is below zero, so it would form until it had pushed the Fermi level back.", "The size correction reaches 3.4 eV, so the energy at a charge of +3 and +2 is less sure. No charge more positive than +3 was calculated, though it may reach one, so a level may be missing, and the formation energy too high. Only the nearest neighbours are listed, so longer bonds may be left out. HSE06 often makes so wide a gap too narrow, by a few tenths of an eV or, in the widest, by over 2 eV, so levels may lie further from one edge or both than is given, and one just inside the true gap may be missed. The edges' error also passes into the formation energies of charged states, and of those with a shallow or localised carrier.", "At one or more charges, the potentials at the distant atoms, on which the correction for the supercell's size is aligned, disagree among themselves. So that correction is unusually uncertain there, and the values that it's likeliest to spoil aren't given.", "With two or more holes, this defect may have a lower structure than the search found, since the atoms around it can then bond or move in more ways than were tried. So the values that this is likeliest to change aren't given, and the others are for the structures that were found."]}, "run_times": {"this_property": ["Our DFT code, r²SCAN single point (8 atoms, 100 k-points): 5 s on 4 vCPUs (AMD EPYC).", "Our DFT code, HSE06 single point with band energies (8 atoms, 4×4×4 k-mesh, bands at 1 k-point): 15 s on 16 vCPUs (AMD EPYC).", "Our DFT code, r²SCAN single point with band energies (8 atoms, 6×6×6 k-mesh, bands at 4 k-points): 6 s on 4 vCPUs (AMD EPYC).", "Our DFT code, r²SCAN DFPT Γ-point phonons, permittivity and Born charges with their ground state (8 atoms, 100 k-points, further k-points of its own for the field's response): 11 s on 16 vCPUs (AMD EPYC).", "pydefect, finite-size charge corrections, 18 runs: 2 s each on 4 vCPUs (Intel Xeon), summing to 36 s.", "Our DFT code, r²SCAN single point, 6 runs (64 atoms, 1 k-point): from 11 s to 70 s (spin-polarised) on 4 vCPUs (Intel Xeon), summing to 4.2 min.", "Its runs, timed or not, include those on the perfect crystal, and any on an element, but not those behind its hull of competing phases."]}}